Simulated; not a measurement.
{"formula": "HfZrO4", "space_group": "Cmmm", "property": "point defect", "of": {"defect": "La on Zr's site"}, "method": {"name": "HSE06 supercell at one k-point, with the atoms relaxed from where r²SCAN left them after a search in PBEsol, and corrected for its size, with r²SCAN's changes of energy in a larger supercell of 144 atoms", "program": "VASP 6.6.1, with our DFT code for the band gap and the permittivities, and pydefect 0.10.1 for the correction", "known_error": "Only two deep acceptors' levels were checked, which were 0.06 and 0.13 eV deeper than measured; it binds localised holes less deeply than our study in r²SCAN, by up to 2 eV in the widest gaps; those tests had no larger supercell and no relaxation in the hybrid. This method failed a later check on impurities of many sorts, though it would have passed without the cases in Ge. It missed 11 of 52 measured levels, and we allowed at most a fifth. With each missed one put at a band edge, it was off by 17% of the gap on average, and a guess of mid-gap by 24%. That leaves out 54 more, which it hadn't settled or hadn't been run for. Of the 33 in hosts other than Ge it missed 2, and was off by 9%, against that guess's 24%."}, "notes": ["Charges from +1 to −1 were calculated, in a supercell of 72 atoms whose images lie 9.7 Å apart. There, at one mean-value k-point, away from Γ, VASP relaxed 14 defect structures with PBEsol, and then, with r²SCAN, the best at each charge that the defect held. A relaxation stops, often at its first step in the second functional, once it is predicted to gain under 4 meV more in the first or 8 meV in the second, and that gain is counted. One that runs out of steps may have up to 50 meV left. The size correction (after Kumagai and Oba) uses a static permittivity of 27 to 32 by axis.", "Where La has a partly filled d or f shell, its levels are less sure, since its starting structures and spins come from semilocal functionals, and a hybrid too can misplace such a shell.", "This La has no valence electron left to give once the defect's charge is −1, so at +1 the further holes are on the host's atoms. Only the nearest neighbours are listed, so longer bonds may be left out.", "The remaining notes are on the crystal's structure and ground state.", "The gap in r²SCAN is typically 20 to 30% too narrow, by our tests."], "caution": "Some of these results are doubtful; see the notes after them.", "values": {"host_band_gap_eV": 5.31, "stable_charges": [1, -1], "further_charges_may_be_stable": true, "transition_levels": [{"charges": "+1/-1", "above_valence_band_eV": 0.36, "below_conduction_band_eV": 4.94}]}, "structure": {"cell": {"a": 6.856, "b": 6.871, "c": 3.238}, "sites": [["Hf", "2a", 0, 0, 0], ["Zr", "2c", 0.5, 0, 0.5], ["O", "4g", 0.3043, 0, 0], ["O", "4j", 0, 0.1935, 0.5]], "relaxed_in": "r²SCAN", "starting_structure": "a calculated one from the Materials Project"}, "ground_state": {"method": "r²SCAN", "program": "our DFT code", "energy_above_hull_meV_per_atom": 52, "magnetic_order": "none"}, "notes_on_the_results": {"notes": ["VASP then relaxed the perfect cell and three of the defect's structures in HSE06, on the same lattice. The perfect cell's atoms moved by up to 0.01 Å, which gained 0.01 eV, and the defect's structures were given the same moves beforehand. The valence-band top is the perfect cell's highest level, moved by r²SCAN's step from its k-point to the true top. The gap of 5.31 eV is HSE06's by our DFT code on r²SCAN's structure, plus the 0.01 eV by which relaxing widened it at the cell's k-point. These values leave out spin–orbit coupling, which hardly changes the ground state's gap.", "With r²SCAN, VASP also relaxed the states that are stable or nearly so in a larger supercell, of 144 atoms whose images lie 13.7 Å apart, and corrected them likewise. That changed their energies by −0.12 eV at +1, −0.10 eV at 0 and −0.08 eV at −1. HSE06 wasn't run in that cell, and its energies at those charges are given the same changes.", "As the Fermi level rises through the gap, the defect's charge goes from +1 to −1. (+1/−1) lies 0.36 eV above the valence-band top and 4.94 eV below the conduction-band bottom. It takes more than one electron at once, but there the charge 0 lies 0.05 eV higher, so near that a negative U isn't shown.", "Counting from the valence-band top, the study from r²SCAN's energies, in HSE06's gap of 5.30 eV on r²SCAN's structure, has (0/−1) at 0.60 eV. That study's energy at a charge of 0 isn't plain r²SCAN's, whose self-interaction tends to spread a carrier. The trapped hole's energy is taken from its orbital, as calculated in the same structure without that carrier.", "At a charge of −1, it has 6 O at 2.30 to 2.38 Å, where Zr had 6 O at 2.10 Å. At a charge of +1, it has 6 O at 2.23 to 2.49 Å, where Zr had 6 O at 2.10 Å, and lies 0.6 Å off the site, and one O atom has moved 1.1 Å off its site, and two O have formed a bond of 1.47 Å.", "The defect's own relaxation in HSE06 gained 0.03 eV at +1, 0.02 eV at 0 and 0.01 eV at −1. With self-interaction taken out, the study in r²SCAN traps a hole 0.60 eV from the valence-band top, at a charge of 0. Methods can differ by half an eV or more on such a carrier, even on one structure.", "The following capture's numbers are only for information, and aren't settled, since one of its two states isn't counted as stable. At a charge of 0 the defect can capture an electron from the conduction-band bottom, which frees 4.99 eV. The atoms then move, by 4.4 amu^½ Å in mass-weighted distance, and give 1.33 eV to phonons, so the emission peaks at 3.66 eV. Of that relaxation, 0.23 eV is the correction for the cell's size, mostly for the ions' polarisation beyond it. The motion and its forces are only those within the cell. By the forces that set off that motion, the phonons' mean energy is 50 meV, and so the Huang–Rhys factor is 26. That makes the band 0.61 eV wide at half its height in the cold, and 0.70 eV at 300 K. The two states' parabolas cross 2.5 eV up, which is the classical barrier to capture without light. Any error in HSE06's gap passes into these energies. This capture is at the level (0/−1), 0.31 eV above the valence-band top and 4.99 eV below the conduction-band bottom. That isn't among the levels above, since the state at a charge of 0 misses being stable by 0.05 eV where it comes nearest. In that state, with one unpaired electron and 65% of the atoms' spin on one O, it has 6 O at 2.30 to 2.42 Å, where Zr had 6 O at 2.10 Å, and lies 0.3 Å off the site.", "No starting structure put a second hole into the first one's distortion, so a state with two may lie lower than any here, which would deepen its level or add one.", "HSE06 often makes so wide a gap too narrow, by a few tenths of an eV or, in the widest, by over 2 eV, so levels may lie further from one edge or both than is given, and one just inside the true gap may be missed.", "The functionals r²SCAN, HSE06 and DD-RSH-CAM agree that this defect can turn negative (an acceptor level), but not on whether it can also turn positive (a donor level): in r²SCAN it is stable at a charge of 0 and −1; in HSE06 at +1 and −1; in DD-RSH-CAM at +1, 0 and −1. A level counts here however deep it is, and needn't dope the crystal. Further charges may be stable in each. The one level that can be compared is (0/−1): r²SCAN and DD-RSH-CAM put it 11% and 20% of the way up their gaps, and differ by 9% of the gap. These results aren't independent: each hybrid starts from r²SCAN's structures and spins and tries no other charge, and r²SCAN takes HSE06's band edges.", "Across a series of dopants on Zr's site in this crystal, r²SCAN, HSE06 and DD-RSH-CAM agree on the trend of the levels that all three give as values. Among 10 dopants, 11 pairs of those levels have the same charges and lie at least 5% of the gap apart in some functional, and all three put 11 of these pairs in the same order. That leaves out any level that one of them doesn't settle, on which they may agree less. On whether a dopant can turn positive, negative, both or neither anywhere in the gap, they agree for 6 of the 8 whose stable charges all three give.", "The remaining notes are on the crystal's structure and ground state.", "Another structure of this formula, one from the Materials Project in space group I4_1md, lies 15 meV per atom below the crystal."]}, "run_times": {"this_property": ["Our DFT code, r²SCAN single point (6 atoms, 128 k-points): 6 s on 4 vCPUs (AMD EPYC).", "Our DFT code, HSE06 single point (6 atoms, 64 k-points): 6 s on 16 vCPUs (AMD EPYC).", "Our DFT code, r²SCAN single point with band energies (6 atoms, 216 k-points, bands at 4 k-points): 4 s on 4 vCPUs (AMD EPYC).", "Our DFT code, r²SCAN DFPT Γ-point phonons, permittivity and Born charges with their ground state (6 atoms, 128 k-points, further k-points of its own for the field's response): 28 s on 4 vCPUs (AMD EPYC).", "pydefect, finite-size charge corrections, 26 runs: 2 to 5 s each on 4 vCPUs, summing to 76 s.", "Its runs, timed or not, include those on the perfect crystal, and the semilocal search for the defect's structures."]}}